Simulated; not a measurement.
{"formula": "Ag3AsS4", "space_group": "Pmn2_1", "property": "core-level binding energy in X-ray photoemission", "of": {"line": "Ag 3d5/2"}, "method": {"name": "HSE06 without the valence electrons' spin–orbit coupling, with a core electron taken out of one atom in a supercell of 32 atoms, and the valence electrons relaxed (ΔSCF)", "program": "dft", "known_error": "In our tests without moments, this calculation in HSE06 put 15 measured lines of elements past Ti too low by 0.4 to 2.8 eV, so only differences between one element's crystals should be set against measurements."}, "notes": ["The hole leaves the supercell charged. The DFT code adds 0.31 eV for its periodic images, with the electrons' permittivity of 7.4 to 7.6 that it gives in r²SCAN.", "Counted from the valence band's top, an energy tells as much of that top as of the atom's charge, and a spectrum that is counted from the Fermi level would lie higher.", "The sites of Ag are numbered as the structure lists them, and a value without a site is the mean over its atoms.", "The energies are the calculation's own, with no measured line to set their scale. In the supercell, the DFT code's search for a lower state of the electrons was off. Satellites, vibrations and surfaces are left out.", "The remaining notes are on the crystal's structure and ground state.", "r²SCAN puts Cu's and Ag's filled d levels too high, so such a compound's gap is typically 0.6 to 1.1 eV too narrow, and can close."], "structure": {"cell": {"a": 7.818, "b": 6.987, "c": 6.613}, "sites": [["Ag", "2a", 0, 0.1499, 0], ["Ag", "4b", 0.2326, 0.3091, 0.4593], ["As", "2a", 0, 0.8141, 0.4786], ["S", "2a", 0, 0.1026, 0.6098], ["S", "2a", 0, 0.8133, 0.1478], ["S", "4b", 0.2293, 0.6589, 0.5833]], "relaxed_in": "r²SCAN", "starting_structure": "a measured one from the Crystallography Open Database"}, "values": {"binding_energy_from_the_valence_band_top_eV": 364.96, "binding_energy_from_the_valence_band_top_by_site_eV": {"Ag1": 364.96, "Ag2": 364.95}, "counted_from": "the valence band's top"}, "ground_state": {"method": "r²SCAN", "program": "dft", "energy_above_hull_meV_per_atom": 0, "magnetic_order": "none"}, "notes_on_the_results": {"notes": ["The same calculation in plain r²SCAN gives a mean of 367.63 eV. Part of that difference is the core's own, and alike in all of the element's crystals."]}, "run_times": {"this_property": ["HSE06 single point (16 atoms, 32 k-points): 96 s on 16 vCPUs (AMD EPYC).", "r²SCAN DFPT permittivity and Born charges with their ground state (16 atoms, 96 k-points, 1,440-point k-mesh for the field's response in a reduced basis): 12 min on 16 vCPUs (Intel Xeon).", "pydefect, image-charge correction: 2 s on 4 vCPUs (AMD EPYC).", "HSE06 ΔSCF core-level binding energy from a ground state and a spin-polarised core-hole run, 2 runs (32 atoms, 16 k-points): 8.4 to 30 min each on 32 vCPUs (AMD EPYC).", "r²SCAN single point (16 atoms, 32 k-points): 9 s on 4 vCPUs (AMD EPYC).", "r²SCAN ΔSCF core-level binding energy from a ground state and a spin-polarised core-hole run, 2 runs (32 atoms, 16 k-points): 34 to 40 s each on 16 vCPUs (AMD EPYC).", "Together these used 24 vCPU-hours."]}}